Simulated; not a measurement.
{"formula": "TlCl2", "space_group": "I4_1/a", "property": "large polarons", "method": {"name": "r²SCAN+rVV10, by Fröhlich's model and Feynman's solution of it, from the band masses, the Born charges and the vibrations at Γ, with the response to a field in r²SCAN", "program": "dft", "known_error": "In our tests on six simple semiconductors and halides, the electrons' coupling lay within 20% of the value that follows from measurements in five (listed by Devreese, arXiv:cond-mat/0004497) and was half of it in CuCl (whose measured phonon we took from memory), and holes, edges of d or f bands and compounds of Pb, Bi or Po weren't tested."}, "notes": ["Spin–orbit coupling is left out. Where an edge is made of the levels of Tl, other than s levels, it can change that carrier's mass severalfold, and the other values change with the mass.", "Masses are in electron masses, at the polar phonons' energy from each band edge, and α is the Fröhlich coupling. The model leaves out short-range forces, which can trap a carrier whatever its α.", "Here k is in the reciprocal vectors of the cell that is given.", "The remaining notes are on the crystal's structure and ground state.", "The gap of a halide in r²SCAN+rVV10 is typically 25 to 35% too narrow, by our tests."], "caution": "Some of these results are doubtful; see the notes after them.", "values": {"electron_frohlich_coupling": null, "electron_polaron_binding_meV": null, "electron_polaron_mass_m_e": null, "hole_frohlich_coupling": null, "hole_polaron_binding_meV": null, "hole_polaron_mass_m_e": null, "mean_longitudinal_polar_phonon_meV": null}, "structure": {"origin_choice": 2, "cell": {"a": 6.975, "c": 15.058}, "sites": [["Tl", "4a", 0, 0.25, 0.125], ["Tl", "4b", 0, 0.25, 0.625], ["Cl", "16f", 0.1708, 0.0082, 0.2141]], "relaxed_in": "r²SCAN+rVV10", "starting_structure": "a calculated one from the Materials Project"}, "ground_state": {"method": "r²SCAN+rVV10", "program": "dft", "energy_above_hull_meV_per_atom": 12, "magnetic_order": "none"}, "notes_on_the_results": {"notes": ["A polar vibration is so soft that the coupling depends on small errors in the forces. The lowest polar one lies at 37 cm⁻¹, and its kinetic energy is 78% Cl and 22% Tl. Adding (2.5 meV)² to the square of each vibration's energy changes the coupling by more than our limit of 8%.", "ε∞ is 3.73 and ε₀ is 11.9, and 1/ε∞ − 1/ε₀, as a mean over directions, is 0.184. The longitudinal polar modes that screen most lie between 6 and 36 meV. One mean stands for them only roughly. Of all this, only ε∞ counts as a value.", "Electrons, at a point near k = (0.33, 0.3, 1): the conductivity mass is 1.1, and α uses ⟨√m⟩² = 1.2. Summed over the polar modes, α is 6.31, and with a mean phonon of 15 meV the length √(ħ/2mω) is 14.8 Å. The polaron is bound by 106 meV, and its mass is 12. The polaron's binding and mass are unsure, since so strongly coupled a carrier may well trap itself and hop, which a large polaron's model doesn't describe. None of these numbers for the electrons counts as a value, since they rest on that soft vibration.", "Holes, at a point near k = (0.36, 0.07, 0): the conductivity mass is 3.1, and α uses ⟨√m⟩² = 3.1. Summed over the polar modes, α is 10.43, and with a mean phonon of 15 meV the length √(ħ/2mω) is 9.0 Å. The polaron is bound by 213 meV, and its mass is 460. The polaron's binding and mass are unsure, since so strongly coupled a carrier may well trap itself and hop, which a large polaron's model doesn't describe. None of these numbers for the holes counts as a value, since they rest on that soft vibration."]}, "run_times": {"this_property": ["r²SCAN+rVV10 finite-difference Γ-point phonons with their ground state (12 atoms, 4×4×4 k-mesh): 47 s on 16 vCPUs (AMD EPYC).", "r²SCAN DFPT permittivity and Born charges with their ground state (12 atoms, 4×4×4 k-mesh, further k-points of its own for the field's response): 9 s on 16 vCPUs (AMD EPYC).", "r²SCAN+rVV10 single point with band energies, 2 runs (12 atoms, 32 k-points, bands at 197 k-points): 15 s each on 16 vCPUs (AMD EPYC).", "r²SCAN+rVV10 single point with band energies, 2 runs (12 atoms, 32 k-points, bands at 1 k-point): 7 to 12 s each on 4 vCPUs (AMD EPYC).", "Together these used 24 vCPU-minutes."]}}